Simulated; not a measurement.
{"material": "amorphous SiO₂/largely crystalline HfO₂ with an oxide layer of 75% Dy and 25% Sn", "family": "dipole layers between amorphous silica and largely crystalline hafnia", "design": {"dopant": "Dy", "codopant": "Sn", "share": 25}, "added_cations_1e14_per_cm2": {"Dy": 5.44, "Sn": 1.81}, "method": "Learned potentials made this structure. NEP89 quenched the two films, and PET-MAD relaxed them, and then, with every mass set to 25 u, melted the middle of the stack at 5000 K, held it at 3200 K for 4.5 ps, cooled it to 1400 K in 9 ps and then to 100 K, and relaxed it. r²SCAN in our DFT code at 500 eV (PAW, Γ point, dipole correction) then relaxed it for up to 12 steps, towards 0.12 eV/Å. Atoms tagged 0 stayed where the potentials put them, and those tagged 2 moved as one body. The undoped stacks' and crystalline oxides' values were calculated beforehand in our DFT code, with the same PAW files. A threshold shift is the vacuum step of a blank, which is the same stack with a layer of HfO₂, less this stack's. The learned potential is poor for open 4f shells, so it melted Y in place of Dy, and only the DFT relaxation tells the two apart. There Dy is trivalent, with its 4f electrons held in the core, so their levels are left out of the gap.", "check_against_measurements": "This method missed its check: for six elements, differences between mean shifts were 0.32 V off, where 0.25 was allowed and predicting no change gives 0.44. That supports a large change's direction, and not its size. The other quantities are unchecked. Measured with Dy alone, in other stacks: about −0.25 V from a 1 nm cap, of which an unknown share reached the interface (Van Elshocht et al., Journal of Vacuum Science and Technology B 27, 209, 2009). No measured shift was compared for Sn.", "limits": "There is no silicon channel, gate metal or fixed charge, and the layer was put at the interface by hand. The potentials have no explicit long-range electrostatics. PET-MAD's energies favour large dipoles more than r²SCAN's do, so it probably exaggerates differences between layers. The slab's free faces can set its gap. The melt's height is fixed by an assumed volume for each oxide, which the added thickness mostly repeats.", "note": "This is one small glass. Its step scatters from glass to glass by 0.6 to 1.2 V, depending on the layer, so only the mean of many is a prediction. A state's shares are as our DFT code divides it among the atoms, and another division would give other shares.", "caution": "Some of these results are doubtful; see the notes after them.", "zero_of_the_shifts": "The blank only adds HfO₂ to HfO₂, which should shift nothing, yet its vacuum step lies 0.26 ± 0.05 V from that of the stack with no layer, for an unknown cause. So the zero of these shifts is unsure by about that much, and those from the blank were mostly more negative than the measured ones. This layer's mean shift is negative from the blank and positive from the stack with no layer, so the calculation doesn't show which way it moves a threshold.", "threshold_shift_of_all_cells_V": {"mean": -0.245, "standard_error": 0.073, "cells": 123, "mean_from_the_stack_with_no_layer": 0.01}, "r2SCAN": {"vacuum_step_hafnia_less_silica_eV": -1.801, "slab_gap_eV": 4.152, "highest_filled_state_shares": {"O": 0.95, "Si": 0.03, "Hf": 0.0, "Dy": 0.02, "Sn": 0.01}, "lowest_empty_state_shares": {"O": 0.4, "Si": 0.01, "Hf": 0.57, "Dy": 0.01, "Sn": 0.01}, "threshold_shift_V": 1.067, "largest_force_left_eV_per_angstrom": 0.09, "dopants": {"Dy": {"effective_coordination_number": 5.35, "oxygen_bond_angstrom": 2.28, "share_of_its_oxygens_on_Si": 0.54, "share_of_its_oxygens_on_Hf": 0.5}, "Sn": {"effective_coordination_number": 5.28, "oxygen_bond_angstrom": 2.035, "share_of_its_oxygens_on_Si": 0.36, "share_of_its_oxygens_on_Hf": 0.55}}, "Si_O_Si_bridges": 40, "oxygens_on_one_Si": 16, "O_O_bonds": 0}, "structure_from_the_learned_potentials": {"cell_angstrom": [10.5, 10.5, 29.0], "elements": "O O Si O O O O O O O Si O O O Si Si O O Si Si O O Si Si O O Si O Si Si O Si Si Si Si Si O Si Si O Si O Si O O O O O Si O O O O O O Si O O O O O O O Si O O Si O O O O O O Hf Hf Hf O O O Hf O O O O O Hf O O O Hf Hf Hf O O O Hf O O O O O Hf O O O O O O O Hf O O O O Hf O Hf O O Hf Hf O O O Hf O O O O O Hf O Hf Hf Hf Hf O Hf O O O Hf O Hf Dy O O Dy O O O Dy O O O Sn Dy O O Dy O Dy O O Sn", "tags": "101000101101001011110110100000111000111111111010111100001000001000010111221122212111221111121222212112122121221211111212211122222221111211122221111111111111111111111", "positions_angstrom": [[8.608, 8.879, 9.901], [10.096, 2.97, 5.956], [2.092, 0.488, 11.136], [10.276, 7.886, 8.079], [8.275, 9.634, 7.436], [0.673, 5.413, 7.197], [8.305, 5.141, 10.169], [6.567, 9.819, 5.291], [1.282, 6.321, 9.61], [2.479, 2.463, 19.057], [7.968, 6.648, 6.305], [8.355, 8.887, 12.488], [10.433, 0.871, 7.5], [6.603, 4.826, 8.297], [5.279, 7.879, 10.515], [10.237, 1.318, 5.946], [3.504, 7.976, 14.072], [6.982, 2.576, 12.937], [8.079, 1.883, 11.964], [1.629, 5.127, 10.649], [8.426, 7.992, 5.449], [3.242, 1.608, 10.769], [4.839, 7.177, 13.499], [3.906, 7.888, 7.855], [4.684, 7.351, 11.912], [9.047, 0.356, 5.321], [1.273, 0.52, 8.331], [5.052, 3.951, 6.475], [8.095, 9.594, 5.823], [8.754, 8.41, 8.387], [5.837, 4.36, 11.01], [7.725, 9.457, 11.142], [3.051, 2.631, 9.487], [2.573, 0.771, 5.791], [4.541, 2.48, 6.926], [5.128, 10.182, 5.956], [2.706, 9.877, 12.109], [3.346, 3.852, 18.815], [0.247, 1.252, 13.372], [2.554, 9.696, 16.015], [6.685, 5.191, 9.906], [6.159, 9.17, 10.866], [1.821, 3.186, 15.171], [2.815, 4.134, 10.037], [2.044, 5.663, 12.085], [2.347, 10.496, 7.227], [7.66, 0.563, 11.194], [4.578, 6.407, 7.706], [9.383, 3.957, 9.961], [0.274, 4.241, 10.712], [6.276, 6.751, 9.994], [8.783, 2.717, 10.803], [7.896, 7.128, 7.874], [5.435, 1.147, 6.638], [3.135, 2.264, 6.13], [9.962, 4.317, 6.918], [9.137, 1.438, 13.199], [4.354, 2.448, 8.532], [2.32, 7.533, 7.616], [6.473, 6.124, 5.948], [8.878, 5.3, 6.195], [1.109, 0.936, 5.11], [4.164, 8.303, 9.41], [0.96, 6.769, 8.091], [9.624, 3.639, 8.365], [4.681, 8.892, 6.841], [5.628, 5.337, 7.098], [1.746, 2.069, 8.719], [3.78, 10.468, 5.032], [0.936, 1.348, 11.932], [1.236, 4.548, 15.823], [1.39, 10.306, 9.791], [5.744, 5.659, 21.958], [6.998, 2.157, 23.539], [4.653, 1.972, 16.081], [6.086, 2.045, 19.703], [8.467, 5.661, 22.144], [5.744, 2.158, 21.957], [5.706, 0.408, 23.914], [2.516, 8.062, 17.291], [5.705, 7.414, 23.913], [2.881, 3.674, 14.081], [1.822, 0.339, 20.4], [10.033, 6.182, 14.163], [0.452, 3.91, 23.905], [9.583, 7.41, 22.432], [6.973, 0.246, 19.6], [9.778, 7.471, 20.269], [7.182, 3.893, 19.892], [3.2, 0.427, 18.95], [7.672, 0.135, 17.593], [7.001, 9.156, 23.539], [4.611, 0.405, 20.392], [3.219, 2.16, 22.153], [5.747, 9.155, 21.956], [9.581, 3.91, 22.431], [0.452, 0.409, 23.906], [7.12, 7.399, 20.042], [8.468, 9.159, 22.145], [4.517, 3.925, 20.036], [3.83, 6.788, 16.701], [4.331, 7.412, 22.443], [2.232, 4.974, 19.129], [8.148, 7.408, 23.962], [2.893, 3.91, 23.965], [6.748, 8.823, 17.901], [5.705, 3.912, 23.914], [10.074, 3.896, 20.203], [8.146, 3.91, 23.958], [1.744, 9.158, 23.539], [9.732, 5.695, 18.272], [0.451, 7.41, 23.906], [1.532, 7.62, 19.121], [7.444, 2.191, 18.068], [6.003, 5.701, 19.877], [4.774, 1.559, 18.146], [8.762, 3.687, 18.416], [0.495, 5.654, 21.949], [8.979, 0.633, 16.106], [1.745, 5.657, 23.538], [7.0, 5.66, 23.539], [1.059, 7.158, 16.239], [9.292, 9.282, 18.312], [8.574, 7.188, 16.346], [9.582, 0.41, 22.433], [3.216, 9.162, 22.153], [2.892, 0.41, 23.968], [3.217, 5.661, 22.152], [0.491, 2.158, 21.951], [8.148, 0.408, 23.96], [4.333, 0.41, 22.444], [9.787, 0.511, 20.324], [8.297, 7.497, 18.361], [0.341, 9.302, 19.773], [5.673, 8.98, 19.736], [4.333, 3.912, 22.442], [4.146, 3.968, 17.398], [0.611, 2.008, 19.911], [4.625, 7.232, 20.294], [0.494, 9.155, 21.951], [8.465, 2.159, 22.145], [1.746, 2.159, 23.537], [2.891, 7.41, 23.966], [0.626, 5.903, 19.797], [4.938, 3.654, 12.862], [10.21, 2.276, 18.13], [6.723, 5.826, 17.998], [0.624, 0.598, 16.419], [4.024, 9.16, 18.503], [4.124, 1.018, 14.356], [6.371, 0.863, 16.089], [5.384, 5.506, 16.239], [2.398, 2.079, 16.223], [0.5, 2.43, 14.501], [8.771, 4.086, 16.359], [2.946, 9.942, 14.085], [7.824, 2.319, 15.136], [0.814, 10.451, 14.17], [5.742, 3.412, 15.207], [8.418, 7.678, 14.173], [4.501, 5.627, 13.922], [2.07, 6.008, 14.162], [6.251, 7.415, 14.24], [1.401, 10.078, 18.146], [10.057, 5.751, 16.125]]}, "structure_after_r2SCAN": {"cell_angstrom": [10.5, 10.5, 29.0], "elements": "O O Si O O O O O O O Si O O O Si Si O O Si Si O O Si Si O O Si O Si Si O Si Si Si Si Si O Si Si O Si O Si O O O O O Si O O O O O O Si O O O O O O O Si O O Si O O O O O O Hf Hf Hf O O O Hf O O O O O Hf O O O Hf Hf Hf O O O Hf O O O O O Hf O O O O O O O Hf O O O O Hf O Hf O O Hf Hf O O O Hf O O O O O Hf O Hf Hf Hf Hf O Hf O O O Hf O Hf Dy O O Dy O O O Dy O O O Sn Dy O O Dy O Dy O O Sn", "tags": "101000101101001011110110100000111000111111111010111100001000001000010111221122212111221111121222212112122121221211111212211122222221111211122221111111111111111111111", "positions_angstrom": [[8.532, 8.735, 9.921], [10.096, 2.97, 5.956], [2.129, 0.401, 11.059], [10.276, 7.886, 8.079], [8.275, 9.634, 7.436], [0.673, 5.413, 7.197], [8.292, 5.1, 10.222], [6.567, 9.819, 5.291], [1.269, 6.271, 9.603], [2.281, 2.098, 18.786], [7.968, 6.648, 6.305], [8.362, 8.859, 12.516], [10.433, 0.871, 7.5], [6.603, 4.826, 8.297], [5.236, 7.787, 10.492], [10.237, 1.318, 5.946], [3.415, 7.677, 13.881], [6.836, 2.319, 12.703], [7.996, 1.722, 11.747], [1.587, 5.077, 10.656], [8.426, 7.992, 5.449], [3.281, 1.569, 10.769], [4.67, 6.83, 13.24], [3.906, 7.888, 7.855], [4.453, 7.054, 11.676], [9.047, 0.356, 5.321], [1.273, 0.52, 8.331], [5.052, 3.951, 6.475], [8.095, 9.594, 5.823], [8.754, 8.41, 8.387], [5.801, 4.278, 10.938], [7.673, 9.333, 11.162], [3.057, 2.612, 9.491], [2.573, 0.771, 5.791], [4.541, 2.48, 6.926], [5.128, 10.182, 5.956], [2.733, 9.706, 11.914], [3.126, 3.487, 18.511], [0.141, 1.005, 13.182], [2.35, 9.318, 15.756], [6.679, 5.152, 9.9], [6.089, 8.996, 11.107], [1.64, 2.828, 15.128], [2.818, 4.092, 10.09], [1.951, 5.578, 12.104], [2.347, 10.496, 7.227], [7.609, 0.422, 10.936], [4.578, 6.407, 7.706], [9.361, 3.915, 9.949], [0.253, 4.156, 10.696], [6.312, 6.722, 9.99], [8.722, 2.626, 10.668], [7.896, 7.128, 7.874], [5.435, 1.147, 6.638], [3.135, 2.264, 6.13], [9.962, 4.317, 6.918], [9.048, 1.25, 12.963], [4.354, 2.448, 8.532], [2.32, 7.533, 7.616], [6.473, 6.124, 5.948], [8.878, 5.3, 6.195], [1.109, 0.936, 5.11], [4.213, 8.352, 9.374], [0.96, 6.769, 8.091], [9.624, 3.639, 8.365], [4.681, 8.892, 6.841], [5.628, 5.337, 7.098], [1.742, 2.055, 8.749], [3.78, 10.468, 5.032], [0.956, 1.245, 11.832], [1.016, 4.161, 15.794], [1.408, 10.238, 9.73], [5.508, 5.266, 21.596], [6.762, 1.764, 23.177], [4.446, 1.689, 15.786], [5.862, 1.65, 19.369], [8.231, 5.268, 21.782], [5.508, 1.765, 21.595], [5.47, 0.016, 23.552], [2.284, 7.665, 16.998], [5.469, 7.021, 23.552], [2.776, 3.348, 14.127], [1.598, -0.052, 20.026], [9.856, 5.67, 13.871], [0.216, 3.517, 23.544], [9.347, 7.017, 22.07], [6.731, -0.165, 19.261], [9.543, 7.076, 19.917], [6.957, 3.528, 19.533], [2.97, 0.048, 18.56], [7.431, -0.25, 17.239], [6.765, 8.763, 23.177], [4.362, 0.006, 20.024], [2.983, 1.768, 21.792], [5.511, 8.762, 21.594], [9.345, 3.517, 22.069], [0.216, 0.016, 23.544], [6.902, 7.018, 19.694], [8.232, 8.766, 21.784], [4.295, 3.549, 19.721], [3.465, 6.306, 16.243], [4.095, 7.02, 22.082], [2.017, 4.612, 18.808], [7.912, 7.015, 23.6], [2.657, 3.517, 23.604], [6.501, 8.432, 17.538], [5.469, 3.519, 23.552], [9.844, 3.503, 19.852], [7.91, 3.517, 23.596], [1.508, 8.766, 23.177], [9.488, 5.308, 17.938], [0.215, 7.017, 23.544], [1.309, 7.22, 18.81], [7.254, 1.777, 17.777], [5.788, 5.326, 19.53], [4.568, 1.194, 17.825], [8.552, 3.279, 18.096], [0.259, 5.261, 21.588], [8.745, 0.252, 15.788], [1.509, 5.264, 23.176], [6.764, 5.267, 23.177], [0.797, 6.819, 15.939], [9.063, 8.886, 17.944], [8.35, 6.804, 15.972], [9.346, 0.018, 22.071], [2.98, 8.769, 21.791], [2.656, 0.017, 23.606], [2.981, 5.268, 21.79], [0.255, 1.765, 21.59], [7.912, 0.015, 23.599], [4.097, 0.018, 22.083], [9.56, 0.119, 19.966], [8.049, 7.119, 17.986], [0.099, 8.903, 19.421], [5.443, 8.596, 19.377], [4.097, 3.519, 22.08], [3.949, 3.615, 17.106], [0.398, 1.614, 19.563], [4.396, 6.838, 19.929], [0.258, 8.762, 21.589], [8.229, 1.766, 21.783], [1.51, 1.766, 23.176], [2.655, 7.017, 23.605], [0.384, 5.511, 19.452], [4.787, 3.331, 12.613], [10.013, 1.872, 17.782], [6.475, 5.495, 17.647], [0.382, 0.172, 16.119], [3.8, 8.761, 18.145], [3.925, 0.72, 14.114], [6.141, 0.544, 15.79], [5.191, 5.14, 15.892], [2.203, 1.643, 16.103], [0.349, 2.094, 14.399], [8.509, 3.7, 16.066], [2.815, 9.606, 13.87], [7.626, 1.965, 14.857], [0.674, 10.14, 13.885], [5.582, 3.103, 14.917], [8.278, 7.186, 13.785], [4.334, 5.282, 13.656], [2.02, 5.67, 14.21], [6.12, 6.994, 13.928], [1.174, 9.629, 17.82], [9.818, 5.34, 15.82]]}, "notes_on_the_results": {"known_limit": "Where our DFT code holds a lanthanide's 4f shell in the core, it uses pslibrary's PAW files with an added f projector. That projector was set by agreement with VASP, so a repeat in VASP isn't wholly independent. "}, "run_times": ["melt and quench of 2 cells with the learned potential PET-MAD, 64 runs (165 atoms): 2,145 to 5,283 s each on 4 vCPUs (AMD EPYC, Intel Xeon).", "r²SCAN relaxation in our DFT code, 126 runs (165 atoms): 118 to 1,327 s each on 16 vCPUs (AMD EPYC, Intel Xeon).", "HSE06 single point in our DFT code, 4 runs (165 atoms): 868 to 1,175 s each on 16 vCPUs (AMD EPYC, Intel Xeon)."]}